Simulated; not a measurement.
{"formula": "CaLaMgAg", "space_group": "P4mm", "property": "electric field gradients and quadrupole couplings", "method": {"name": "r²SCAN", "program": "dft", "known_error": "In our tests on 74 crystals, none a known magnet or with a U, 83 quadrupole couplings lay typically 10% from the measured ones, but small ones can be far off, and in four salts with nearly degenerate d orbitals Fe's Mössbauer splittings were mostly 1.6 to 3 times too large."}, "notes": ["The gradients are for atoms at rest. Vzz is the tensor's principal value of largest size. A coupling is the size of eQVzz/h, for the isotope's tabulated quadrupole moment Q (Stone, IAEA, INDC(NDS)-0833, 2021).", "The gradients are those of the magnetic state, whose order, uneven filling of the orbitals or slight distortion can give a site a gradient or an asymmetry that the structure's symmetry forbids. Where it makes a site's atoms differ, the largest is given. An NQR line leaves out the hyperfine field of that order, which would split it."], "caution": "Some of these results are doubtful; see the notes after them.", "values": {"sites": {"Ca": {"Vzz_1e21_V_per_m2": 0.16, "asymmetry": 0.0, "isotope": "43Ca", "quadrupole_coupling_size_MHz": 0.162, "highest_NQR_line_MHz": 0.035}, "La": {"Vzz_1e21_V_per_m2": -0.14, "asymmetry": 0.0, "Vzz_axis": "along c (towards a neighbouring Ca)", "isotope": "139La", "quadrupole_coupling_size_MHz": 0.706, "highest_NQR_line_MHz": 0.151}, "Mg": {"Vzz_1e21_V_per_m2": 0.4, "asymmetry": 0.0, "isotope": "25Mg", "quadrupole_coupling_size_MHz": 1.94, "highest_NQR_line_MHz": 0.581}, "Ag": {"Vzz_1e21_V_per_m2": -2.23, "asymmetry": 0.0}}}, "structure": {"cell": {"a": 3.822, "c": 7.874}, "sites": [["Ca", "1a", 0, 0, 0], ["La", "1a", 0, 0, 0.463], ["Mg", "1b", 0.5, 0.5, 0.7342], ["Ag", "1b", 0.5, 0.5, 0.224]], "relaxed_in": "r²SCAN", "starting_structure": "a calculated one from the Alexandria database"}, "ground_state": {"method": "r²SCAN", "program": "dft", "energy_above_hull_meV_per_atom": 38, "magnetic_order": "ferromagnetic", "kind_of_order_is_decided_in_this_method": false}, "notes_on_the_results": {"notes": ["At La, a coarser mesh of k-points changes the gradient by 27%.", "At Ca, Mg and Ag, a coarser mesh of k-points may change the gradient by up to a quarter, or by 0.04 × 10²¹ V/m² where it is small.", "The remaining notes are on the crystal's structure and ground state.", "The magnetic order is undecided, since a rougher run with opposed spins, which are slight within the atomic spheres, ended near or below parallel spins and wasn't followed up. DFT often gives a metal weak moments that the real one lacks, so this one's may not be real."]}, "run_times": {"this_property": ["r²SCAN single point with electric field gradients, 2 runs (4 atoms, spin-polarised): 63 s (3,388 k-points) and 1.8 min (8,820 k-points) on 16 vCPUs (AMD EPYC)."]}}